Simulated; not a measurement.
{"formula": "SnSb3", "space_group": "R-3m", "property": "relaxed structure and formation energy", "method": {"name": "r²SCAN+rVV10", "program": "dft"}, "notes": ["A learned potential took the relaxation's first steps, and DFT finished it. No distortion of lower symmetry was looked for, except any that an order of spins or orbitals brings, so the crystal may be unstable against one.", "The values with spin–orbit coupling rest on a further run, with no atom moved. All the others leave it out.", "The hull is built from a list of measured and predicted phases of these elements, in the same method. Most of those were relaxed by a learned potential and then loosely by DFT, which in a few left the potential's cell as it was.", "The states at the Fermi level are averaged over about 0.1 eV.", "The formation energy is relative to grey Sn and rhombohedral Sb.", "Our list of phases has no other structure of this formula, so none was compared."], "values": {"formation_energy_eV_per_atom": -0.003, "energy_above_hull_meV_per_atom": 4, "cohesive_energy_eV_per_atom": 2.97, "band_gap_eV": 0.0, "states_at_fermi_level_per_eV_per_atom": 0.28, "unenhanced_sommerfeld_coefficient_mJ_per_K2_per_mol_of_atoms": 0.65, "density_g_per_cm3": 6.72, "volume_Å3_per_atom": 29.91, "magnetic_order": "none", "formation_energy_with_spin_orbit_eV_per_atom": 0.0, "band_gap_with_spin_orbit_eV": 0.0, "states_at_fermi_level_with_spin_orbit_per_eV_per_atom": 0.28, "dimensions_of_bonding": 3, "is_polar": false, "nearest_neighbours_Å": {"Sb–Sb": 2.87, "Sn–Sb": 2.98}, "neighbours": {"Sn": "6 Sb (3 at 2.98 and 3 at 3.26 Å) [octahedron, angles 80 to 95°]", "Sb": "4 Sb (2 at 2.87 and 2 at 3.36 Å) and 2 Sn at 2.98 and 3.26 Å"}, "lowest_mixture_of_other_formulas": [{"formula": "SnSb", "space_group": "C2/m", "share_of_atoms": 0.5, "formation_energy_eV_per_atom": -0.014, "structure_is_by_analogy": true}, {"formula": "Sb", "share_of_atoms": 0.5}], "energy_above_that_mixture_meV_per_atom": 4}, "structure": {"cell": {"a": 8.588, "c": 11.239}, "sites": [["Sn", "6c", 0, 0, 0.2388], ["Sb", "18h", 0.1632, 0.8368, 0.5682]], "relaxed_in": "r²SCAN+rVV10", "before_relaxation": {"source": "a calculated one, made by putting other elements into a structure from the Materials Project or the Crystallography Open Database and relaxing it with the learned potential PET-OMat", "space_group": "R-3m", "cell": {"a": 8.76, "c": 11.165}, "sites": [["Sn", "6c", 0, 0, 0.2416], ["Sb", "18h", 0.1647, 0.8353, 0.5681]]}}, "notes_on_the_results": {"notes": ["The relaxed crystal is itself among the listed phases, one built by analogy with a form of SnP₃.", "No moments survive from a start with parallel spins.", "Its electrons could fill whole bands, but these overlap the next by at least 1.66 eV."], "on_the_method": {"known_error": "On compounds with a large volume per atom in our tests, it missed measured formation enthalpies by 0.06 eV per atom and volumes by 1.7% on average. Its competing phases and elements may have used any of our builds. Put on one zero, their energies agreed within 0.13 meV per atom in nine of ten, but about one magnetic run in fifty ended in another state."}}, "run_times": {"relaxation_and_ground_state": ["r²SCAN+rVV10 single point, 4 runs (8 atoms): from 4 s (128 k-points, light settings) to 18 s (500 k-points) on 4 vCPUs (Intel Xeon), summing to 42 s.", "r²SCAN+rVV10 relaxation (8 atoms, 175 k-points, 10 steps): 22 s on 4 vCPUs (Intel Xeon 6975P-C).", "r²SCAN+rVV10 relaxation (8 atoms, 500 k-points, 8 steps): 9 s on 16 vCPUs (AMD EPYC).", "r²SCAN+rVV10 single point with band energies (8 atoms, 200 k-points, bands at 110 k-points): 24 s on 4 vCPUs (Intel Xeon Platinum 8124M).", "r²SCAN+rVV10 single point with density of states (8 atoms, 108 k-points, 864-point k-mesh for the density of states): 10 s on 4 vCPUs (Intel Xeon 6975P-C).", "r²SCAN+rVV10+SOC single point with density of states (8 atoms, 108 k-points, 864-point k-mesh for the density of states): 37 s on 4 vCPUs (Intel Xeon 6975P-C).", "Together these used 11 vCPU-minutes."]}}